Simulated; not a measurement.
{"material": "amorphous Zr₈₉Ta₁₁ oxide", "nominal_atomic_percent": {"O": 67.27, "Ta": 3.6, "Zr": 29.13}, "how_its_cells_were_made": "The learned potential PET-MAD-S 1.6 cooled 6 melts of about 100 atoms (starting temperature 3400 to 3900 K) at 75 to 750 K/ps, with its pressure corrected to DFT's, to 45% of their starting temperature, and then to 300 K in a few ps. VASP, in r²SCAN+rVV10 without spin, then relaxed each glass's atoms and volume at 0 K. Springs kept the hot anions from pairing. So fast a quench leaves more disorder than a real glass has, and the composition may really crystallise or unmix.", "cell": "Number 1 of 6. One cell's values scatter about the glass's.", "atoms_in_the_cell": {"O": 68, "Ta": 4, "Zr": 29}, "structure": {"method": "A learned potential's quench, last relaxed in r²SCAN+rVV10 by our DFT code.", "cubic_cell_side_angstrom": 10.807, "positions_angstrom": {"O": [[7.44, 1.07, 5.44], [5.26, 3.05, 6.08], [0.14, 5.36, 3.22], [2.93, 8.47, 7.0], [9.81, 6.27, 1.11], [0.5, 5.46, 8.23], [8.08, 9.43, 5.02], [2.26, 0.55, 7.72], [5.36, 8.56, 7.88], [7.42, 5.09, 7.79], [2.96, 9.47, 4.73], [5.57, 8.42, 4.69], [7.24, 5.13, 0.22], [9.85, 0.22, 0.61], [5.16, 6.3, 6.21], [10.06, 4.92, 5.94], [7.91, 7.51, 7.01], [5.05, 0.15, 9.28], [1.49, 6.37, 1.29], [4.42, 1.22, 1.27], [3.6, 2.32, 9.58], [1.82, 7.42, 3.7], [9.07, 2.62, 7.92], [0.61, 1.71, 9.73], [0.56, 2.41, 1.84], [5.0, 5.72, 8.9], [5.0, 3.79, 0.24], [3.05, 2.02, 4.79], [10.43, 10.18, 8.6], [9.99, 0.19, 6.29], [6.44, 2.73, 8.66], [10.45, 1.98, 4.31], [4.68, 0.34, 6.61], [10.5, 7.79, 7.18], [7.55, 10.23, 7.92], [5.5, 3.67, 3.12], [1.68, 4.08, 4.51], [9.14, 6.98, 4.07], [0.3, 7.7, 9.91], [9.86, 3.77, 10.64], [8.36, 9.06, 10.46], [2.07, 0.05, 0.28], [6.9, 5.78, 3.73], [3.43, 8.95, 2.17], [2.54, 6.35, 9.62], [2.38, 8.95, 9.46], [2.16, 6.31, 6.3], [6.65, 0.01, 0.35], [1.0, 8.81, 1.49], [8.5, 0.81, 2.6], [4.79, 8.76, 0.05], [6.75, 9.56, 2.52], [3.05, 3.98, 7.59], [8.69, 3.69, 2.6], [3.99, 6.09, 1.3], [2.14, 0.67, 2.99], [6.88, 7.4, 9.5], [7.61, 2.42, 0.14], [9.16, 5.86, 9.46], [2.79, 3.3, 2.37], [7.6, 3.99, 5.37], [5.15, 0.32, 3.68], [3.94, 5.75, 4.04], [8.94, 8.53, 2.08], [6.69, 7.11, 1.68], [1.83, 4.08, 10.59], [0.01, 9.7, 3.81], [1.17, 2.51, 6.66]], "Ta": [[8.28, 10.16, 1.28], [1.87, 9.61, 3.25], [1.32, 2.38, 3.64], [6.14, 6.7, 7.85]], "Zr": [[7.31, 7.84, 3.6], [9.12, 9.34, 7.12], [9.29, 0.25, 4.42], [9.32, 6.09, 7.43], [7.27, 2.6, 6.75], [3.32, 2.08, 6.82], [2.09, 2.01, 0.23], [5.61, 4.73, 4.97], [2.97, 7.73, 0.4], [0.51, 9.8, 10.43], [8.1, 3.91, 9.58], [5.01, 10.05, 1.64], [5.99, 10.34, 5.33], [5.61, 1.88, 10.32], [8.17, 7.01, 0.26], [3.47, 7.52, 5.21], [2.31, 5.35, 2.87], [0.02, 1.35, 7.9], [4.33, 2.08, 3.15], [1.54, 7.44, 8.12], [9.36, 2.42, 1.29], [3.59, 4.45, 9.57], [10.69, 7.31, 2.64], [1.25, 4.55, 6.51], [3.64, 9.98, 8.14], [5.78, 5.21, 1.62], [0.34, 5.56, 10.44], [9.02, 4.92, 4.09], [6.5, 9.44, 9.44]]}}, "density": {"method": "The volume that VASP's r²SCAN+rVV10 gave after the learned potential's quench.", "known_error": "It was 4% from the measured density (root mean square) in 45 oxide glasses and dense films.", "g_per_cm3": 5.86}, "thermal_conductivity": {"method": "Calculated by the harmonic theory of Allen and Feldman, in r²SCAN+rVV10 without spin, by our plane-wave PAW DFT code. That relaxed the cell's atoms again at its volume, to 0.003 eV/Å, and found its force constants by perturbation theory, at 500 eV and Γ. They were interpolated to 4×4×4 wavevectors, with the long-ranged forces of the Born charges. A mode's diffusivity sums its couplings to the others by the heat flux, and we gave that sum's delta function a Gaussian's standard deviation of 1.1 meV, which is four spacings of the lower half of the modes. The modes have Bose–Einstein statistics, and the structure is frozen at every temperature. Anharmonicity, the long free paths of sound waves, any electrons' heat and a film's interfaces are left out.", "known_error": "It usually reads low, and it failed its check on films. For about 55 bulk oxide glasses at room temperature, it gave a median 0.8 of the measured value, and 0.65 to 1.1 for eight in ten. About a quarter of those were measured as diffusivities, which we multiplied by our own heat capacities. For 19 oxide and nitride films the median was 0.8 too, but that range was 0.5 to 1.6, and it predicted the changes between one laboratory's films no better than assuming none. In–Zn and In–Ga–Zn oxides read 0.45 to 0.75, and no oxide of Hf or Zr could be checked. Other temperatures are nearly unchecked, and the cold values can be much lower still, as Si₃N₄'s was at 100 K.", "at_300_k_w_per_m_k": 1.0, "along_x_y_and_z_at_300_k_w_per_m_k": [0.995, 1.06, 0.947], "by_temperature_w_per_m_k": {"100 K": 0.475, "150 K": 0.679, "200 K": 0.826, "250 K": 0.929, "300 K": 1.0, "400 K": 1.09, "500 K": 1.14, "600 K": 1.17}}, "dielectric_response": {"method": "Perturbation theory in r²SCAN+rVV10 by our DFT code, on a shifted 2×2×2 mesh, with the ions' part from the harmonic modes at Γ. One soft mode can dominate that part in a cell.", "known_error": "These weren't themselves checked against measurements. In 356 oxide cells both constants were a median 2% above those of a method in VASP, whose static constant erred by about 25% against measured oxides. That one was 1.6 to 1.8 times too high for five of nine films with much La or Zr, and only 0.4 to 0.6 of the four highest measured constants, those of Nb₂O₅, SrTa₂O₆, LaLuO₃ and a bismuth borate.", "electronic_dielectric_constant": 4.74, "static_dielectric_constant": 25.0, "mean_born_charges_e": {"O": -2.62, "Ta": 6.15, "Zr": 5.29}}, "notes_on_the_results": {"remarks": ["1 of the 6 melts showed Bragg peaks at first, and ended amorphous only when cooled again, faster."]}, "run_times": ["r²SCAN+rVV10 relaxation, perturbation theory with a field and Allen–Feldman sums in our DFT code (101 atoms): 550 s on 16 vCPUs (AMD EPYC)."]}